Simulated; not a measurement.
{"formula": "NbHTeSe", "space_group": "R3m", "property": "orbital make-up of the electronic states", "method": {"name": "r²SCAN+rVV10, with Löwdin's projections of the states", "program": "our DFT code", "known_error": "In our tests on 61 crystals, our DFT code and VASP agreed within 0.05 eV on a centre and 1 point on a share nine times in ten, but another choice of orbitals often changes a share by 10 to 60% of itself, and typically moves a centre by 0.1 eV, or by 0.3 for an early metal's d and 0.7 for a metal's p."}, "notes": ["Our DFT code projects the states on free atoms' orbitals, made orthogonal by Löwdin's method, and our own script averages over energy, so counts and shares are approximate.", "A shell's centre is the mean energy of the middle 80% of its filled states, over all its element's atoms, and its marks are the means around their 10% and 90% points. Its count includes its share of the bonds, so a formally empty shell has one too.", "Energies are from the valence-band top, and states are counted down to −12 eV, or −17 for Nb 4d, Te 5s, Te 5p and Se 4p. A shell may have gaps between its marks, so its centre is a mean and needn't be a level. Weight in a distant band can pull a mark far out, and the centre too.", "The shares of the highest filled and the lowest empty state are means over any states that are degenerate with them. Those within 0.3 eV can differ, since a flatter band nearby can outweigh that state.", "The rest of the states lies in shells that aren't named, such as most elements' outer s, or in no orbital, as between the atoms. Most metals' empty p shells aren't projected on, so their neighbours' counts and shares take in part of that weight.", "These states are calculated without spin–orbit coupling, which would split Se 4p and Te 5p.", "The remaining notes are on the crystal's structure and ground state.", "The gap in r²SCAN+rVV10 is typically 20 to 30% too narrow, by our tests.", "With spin–orbit coupling a gap in r²SCAN+rVV10 is usually too narrow, so it needn't be nearer the real one than the gap without."], "values": {"filled_shells": {"Nb 4d": {"electrons_per_atom": 4.2, "centre_eV": null, "lower_mark_eV": null, "upper_mark_eV": -0.7}, "H 1s": {"electrons_per_atom": 1.0, "centre_eV": -5.74, "lower_mark_eV": -6.6, "upper_mark_eV": -2.5}, "Te 5s": {"electrons_per_atom": 1.8, "centre_eV": -10.81, "lower_mark_eV": -12.1, "upper_mark_eV": -5.9}, "Te 5p": {"electrons_per_atom": 4.1, "centre_eV": -2.45, "lower_mark_eV": -5.2, "upper_mark_eV": -0.6}, "Se 4p": {"electrons_per_atom": 4.3, "centre_eV": -2.6, "lower_mark_eV": -4.7, "upper_mark_eV": -0.9}}, "shares_within_0.3_eV_of_the_valence_band_top_percent": {"Se 4p": 32, "Te 5p": 32, "Nb 4d": 26, "H 1s": 4, "Te 5s": 2, "the rest": 4}, "shares_within_0.3_eV_of_the_conduction_band_bottom_percent": {"Nb 4d": 62, "Te 5p": 19, "Se 4p": 12, "Te 5s": 2, "H 1s": 1, "the rest": 5}, "shares_of_the_highest_filled_state_percent": {"Nb 4d": 31, "Se 4p": 29, "Te 5p": 27, "H 1s": 7, "Te 5s": 2, "the rest": 4}, "shares_of_the_lowest_empty_state_percent": {"Nb 4d": 64, "Te 5p": 18, "Se 4p": 11, "Te 5s": 2, "H 1s": 1, "the rest": 4}}, "structure": {"cell": {"a": 3.508, "c": 21.078}, "sites": [["Nb", "3a", 0, 0, 0], ["H", "3a", 0, 0, 0.3375], ["Te", "3a", 0, 0, 0.7608], ["Se", "3a", 0, 0, 0.5858]], "relaxed_in": "r²SCAN+rVV10", "starting_structure": "a calculated one from the Alexandria database"}, "ground_state": {"method": "r²SCAN+rVV10", "program": "our DFT code", "energy_above_hull_meV_per_atom": 6, "magnetic_order": "none"}, "notes_on_the_results": {"notes": ["Part of Nb 4d lies far down, among the s bands, which pull its lower mark down to −8.0 eV, and can pull its centre too, which comes out at −3.06 eV, so neither is given as a value."]}, "run_times": {"this_property": ["Our DFT code, r²SCAN+rVV10 single point with density of states (4 atoms, 8×8×8 k-mesh, 18×18×18 k-mesh for the density of states): 21 s on 16 vCPUs (Intel Xeon)."]}}